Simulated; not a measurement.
{"formula": "SrCuSeF", "space_group": "P4/nmm", "property": "point defect", "of": {"defect": "Cr on Cu's site"}, "method": {"name": "r²SCAN supercell at one k-point, searched from several starting structures in PBEsol, corrected for its size, and set against HSE06's band edges", "program": "VASP 6.6.1, with our DFT code for the band edges and the permittivity, and pydefect 0.10.1 for the correction", "known_error": "Twenty-nine levels of Ti to Cu, nearly all in tetrahedral semiconductors, were 0.2 eV from measured ones on average, but both in gaps of over 3.5 eV were 0.8 too high; formation energies were 0.5 eV off for Schottky and Frenkel pairs, nearly all in halides, and a like calculation of neutral oxygen vacancies was 0.8 eV off."}, "notes": ["Charges from +3 to −1 were calculated, in a supercell of 64 atoms whose images lie 11.5 Å apart. There, at one mean-value k-point, away from Γ, VASP relaxed 29 defect structures with PBEsol, and then, with r²SCAN, the best at each charge that the defect held. A relaxation stops, often at its first step in the second functional, once it is predicted to gain under 4 meV more in the first or 8 meV in the second, and that gain is counted. One that runs out of steps may have up to 50 meV left. The size correction (after Kumagai and Oba) uses a static permittivity of 11.5 to 12.7 by axis.", "Where Cr has a partly filled d or f shell, its levels are less sure, since r²SCAN misplaces such a shell.", "F₂ is taken as no richer than at 1000 K and 1 bar, and all else is at 0 K.", "The remaining notes are on the crystal's structure and ground state.", "r²SCAN puts Cu's and Ag's filled d levels too high, so such a compound's gap is typically 0.6 to 1.1 eV too narrow, and can close."], "caution": "Some of these results are doubtful; see the notes after them.", "values": {"host_band_gap_eV": 2.49, "stable_charges": [1, 0], "transition_levels": [{"charges": "+1/0", "above_valence_band_eV": 0.81, "below_conduction_band_eV": 1.67}], "formation_energy_with_fermi_level_at_valence_band_top_eV": {"+2": 1.14, "+1": 0.76, "0": 1.57, "-1": 4.12}, "formation_energy_with_fermi_level_in_mid_gap_eV": 1.57, "growth_for_these_energies": {"favours_the_defect": "most", "chemical_potentials_from_elements_at_0_K_eV": {"Cr": -1.3, "Cu": 0.0}, "in_equilibrium_with": ["elemental Cu", "solid SrF₂ from the Materials Project", "solid SrSe from the Materials Project", "solid CuCr₂Se₄ from the Materials Project"]}, "unpaired_electrons": {"+1": 4, "0": 5}, "capture_of_a_carrier": {"charge_before": 1, "captures": "electron", "zero_phonon_line_eV": 1.67, "relaxation_energy_eV": 0.3, "mean_phonon_energy_meV": 23, "huang_rhys_factor": 13.2, "classical_barrier_to_nonradiative_capture_eV": 1.56, "emission_peak_if_radiative_eV": 1.37, "emission_width_at_300_K_eV": 0.3}}, "structure": {"origin_choice": 2, "cell": {"a": 4.05, "c": 8.846}, "sites": [["Sr", "2c", 0.25, 0.25, 0.3392], ["Cu", "2a", 0.75, 0.25, 0], ["Se", "2c", 0.25, 0.25, 0.8318], ["F", "2b", 0.75, 0.25, 0.5]], "relaxed_in": "r²SCAN", "starting_structure": "a calculated one from the Materials Project"}, "ground_state": {"method": "r²SCAN", "program": "our DFT code", "energy_above_hull_meV_per_atom": 0, "magnetic_order": "none"}, "notes_on_the_results": {"notes": ["Aligned by the mean electrostatic potential, HSE06's valence-band top lies 0.64 eV below r²SCAN's, and its conduction-band bottom 0.09 eV above r²SCAN's, whose gap is 1.76 eV with the supercell's settings. Unless it is said below, a deep level stays put while those edges move, so its depth changes by that edge's shift.", "No negative state was found to be stable in the gap (though the crossing (0/−1) lies only 0.06 eV inside the conduction band).", "At a charge of +1, with four unpaired electrons and 94% of the atoms' spin on one Cr, it has 4 Se at 2.48 to 2.56 Å and 4 Cu at 2.92 Å, where Cu had 4 Se at 2.51 Å and 4 Cu at 2.86 Å. At a charge of 0, with five unpaired electrons and 93% of the atoms' spin on one Cr, it has 4 Se at 2.59 Å and 4 Cu at 2.88 Å, where Cu had 4 Se at 2.51 Å and 4 Cu at 2.86 Å.", "At a charge of +1 the defect can capture an electron from the conduction-band bottom, which frees 1.67 eV. The atoms then move, by 1.9 amu^½ Å in mass-weighted distance, and give 0.30 eV to phonons, so the emission peaks at 1.37 eV. Of that relaxation, 0.18 eV is the correction for the cell's size, mostly for the ions' polarisation beyond it. The motion and its forces are only those within the cell. By the forces that set off that motion, the phonons' mean energy is 23 meV, and so the Huang–Rhys factor is 13. That makes the band 0.20 eV wide at half its height in the cold, and 0.30 eV at 300 K. The two states' parabolas cross 1.6 eV up, which is the classical barrier to capture without light. Any error in HSE06's gap passes into these energies. Stiff modes rule the phonons' mean energy, so the Huang–Rhys factor is a lower bound. This isn't the light of a transition within Cr's own d or f shells, which wasn't calculated. In our tests in GaN, this method's emission peaks were 0.15 to 0.9 eV too low.", "At a charge of +2, where it isn't stable, the last carriers may be the band's own, which only so small a cell holds near the defect. Only the nearest neighbours are listed, so longer bonds may be left out. HSE06 often makes so wide a gap too narrow, by a few tenths of an eV or, in the widest, by over 2 eV, so levels may lie further from one edge or both than is given, and one just inside the true gap may be missed. The edges' error also passes into the formation energies of charged states, and of those with a shallow or localised carrier."]}, "run_times": {"this_property": ["Our DFT code, r²SCAN single point (8 atoms, 64 k-points): 6 s on 4 vCPUs (AMD EPYC).", "Our DFT code, HSE06 single point (8 atoms, 64 k-points): 15 s on 16 vCPUs (AMD EPYC).", "Our DFT code, r²SCAN single point with band energies (8 atoms, 128 k-points, bands at 4 k-points): 8 s on 4 vCPUs (AMD EPYC).", "Our DFT code, r²SCAN DFPT Γ-point phonons, permittivity and Born charges with their ground state (8 atoms, 100 k-points, further k-points of its own for the field's response): 36 s on 16 vCPUs (AMD EPYC).", "pydefect, finite-size charge corrections, 30 runs: 2 to 5 s each on 4 vCPUs (Intel Xeon), summing to 72 s.", "Its runs, timed or not, include those on the perfect crystal, and any on an element, but not those behind its hull of competing phases."]}}